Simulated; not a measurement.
{"formula": "ScAu2Zn4", "space_group": "P4_2/mnm", "property": "Bader charges", "method": {"name": "r²SCAN, with Bader's analysis of the density", "program": "our DFT code", "known_error": "In our tests on over 100 crystals, our DFT code's and VASP's mean charges of an element differed by 0.01 e in the median, and by about 0.3 e at most, in perchlorates, where our DFT code's match a calculation with all the electrons."}, "notes": ["A Bader charge is not an oxidation state: in a salt it's usually smaller, and in an alloy it also counts how the atoms share the space.", "Our own script averages the atoms' charges, and gives any maximum of the density on a bond between two like atoms of a non-metal or metalloid to those atoms.", "Electrons between the atoms, as in an electride, count as an atom's unless the density has a maximum there.", "The values leave out spin–orbit coupling."], "values": {"mean_charges_e": {"Sc": 1.66, "Au": -1.31, "Zn": 0.24}, "mean_basin_volumes_Å3": {"Sc": 12.2, "Au": 25.2, "Zn": 13.7}}, "structure": {"cell": {"a": 7.405, "c": 4.282}, "sites": [["Sc", "2a", 0, 0, 0], ["Au", "4f", 0.3066, 0.3066, 0], ["Zn", "8i", 0.1372, 0.6099, 0]], "relaxed_in": "r²SCAN", "starting_structure": "a calculated one from the Alexandria database"}, "ground_state": {"method": "r²SCAN", "program": "our DFT code", "energy_above_hull_meV_per_atom": 45, "magnetic_order": "none"}, "run_times": {"this_property": ["Our DFT code, r²SCAN single point with Bader charges (14 atoms, 384 k-points): 92 s on 4 vCPUs (Intel Xeon)."]}}